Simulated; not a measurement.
{"formula": "Ca2YMg6", "space_group": "P6/mmm", "property": "electric field gradients and quadrupole couplings", "method": {"name": "r²SCAN", "program": "dft", "known_error": "In our tests on 74 crystals, 83 quadrupole couplings of various elements lay typically 10% from the measured ones, and within 25% four times in five, though small ones can be far off."}, "notes": ["The gradients are for atoms at rest. Vzz is the tensor's principal value of largest size. A coupling is the size of eQVzz/h, for the isotope's tabulated quadrupole moment Q (Stone, IAEA, INDC(NDS)-0833, 2021)."], "caution": "Some of these results are doubtful; see the notes after them.", "values": {"sites": {"Ca": {"Vzz_1e21_V_per_m2": -0.23, "asymmetry": 0.0, "isotope": "43Ca", "quadrupole_coupling_size_MHz": 0.229, "highest_NQR_line_MHz": 0.049}, "Y": {"Vzz_1e21_V_per_m2": -1.63, "asymmetry": 0.0}, "Mg": {"Vzz_1e21_V_per_m2": 1.31, "asymmetry": 0.72, "Vzz_axis": "along c", "isotope": "25Mg", "quadrupole_coupling_size_MHz": 6.33, "highest_NQR_line_MHz": 1.75}}}, "structure": {"cell": {"a": 9.13, "c": 3.494}, "sites": [["Ca", "2c", "1/3", "2/3", 0], ["Y", "1a", 0, 0, 0], ["Mg", "6k", 0.3296, 0, 0.5]], "relaxed_in": "r²SCAN", "starting_structure": "a calculated one from the Alexandria database"}, "ground_state": {"method": "r²SCAN", "program": "dft", "energy_above_hull_meV_per_atom": 80, "magnetic_order": "none"}, "notes_on_the_results": {"notes": ["At Ca and Y, a coarser mesh of k-points may change the gradient by up to a quarter, or by 0.04 × 10²¹ V/m² where it is small."]}, "run_times": {"this_property": ["r²SCAN single point with electric field gradients (9 atoms, 1,863 k-points): 10 s on 16 vCPUs (AMD EPYC).", "r²SCAN single point with electric field gradients (9 atoms, 882 k-points): 21 s on 4 vCPUs (AMD EPYC).", "Together these used 4.1 vCPU-minutes."]}}